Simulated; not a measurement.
{"formula": "BaInSn6", "space_group": "Amm2", "property": "electric field gradients and quadrupole couplings", "method": {"name": "r²SCAN", "program": "dft", "known_error": "In our tests on 74 crystals, 83 quadrupole couplings of various elements lay typically 10% from the measured ones, and within 25% four times in five, though small ones can be far off."}, "notes": ["The gradients are for atoms at rest. Vzz is the tensor's principal value of largest size. A coupling is the size of eQVzz/h, for the isotope's tabulated quadrupole moment Q (Stone, IAEA, INDC(NDS)-0833, 2021). A site's number counts its element's sites in the structure's order.", "Spin–orbit coupling is left out, which can move the gradients at and beside In and Sn. In our tests it moved some heavy elements' by next to nothing, and Bi's in Bi₂Se₃ by over half.", "The remaining notes are on the crystal's structure and ground state.", "r²SCAN puts grey tin, the reference for Sn, about 0.1 eV per atom too far below white tin, the metal (against the real difference in Mehl et al., arXiv:2010.07168). So a metal's formation energy can be about 0.1 eV too high for each Sn atom, as our fit to measured intermetallics also finds, with a wide scatter. That changes its energy above the hull only where elemental Sn is a competing phase."], "caution": "Some of these results are doubtful; see the notes after them.", "values": {"sites": {"Ba": {"Vzz_1e21_V_per_m2": -2.69, "asymmetry": 0.27, "isotope": "137Ba", "quadrupole_coupling_size_MHz": 15.4, "highest_NQR_line_MHz": 7.77}, "In": {"Vzz_1e21_V_per_m2": -4.44, "asymmetry": 0.69, "Vzz_axis": "along a", "isotope": "115In", "quadrupole_coupling_size_MHz": 82.9, "highest_NQR_line_MHz": 13.3}, "Sn1": {"Vzz_1e21_V_per_m2": 3.21, "asymmetry": 0.9}, "Sn2": {"Vzz_1e21_V_per_m2": -5.97, "asymmetry": 0.82}, "Sn3": {"Vzz_1e21_V_per_m2": -12.9, "asymmetry": 0.33}, "Sn4": {"Vzz_1e21_V_per_m2": 8.82, "asymmetry": 0.38}}}, "structure": {"cell": {"a": 4.584, "b": 8.541, "c": 12.434}, "sites": [["Ba", "2a", 0, 0, 0], ["In", "2b", 0.5, 0, 0.2455], ["Sn", "2a", 0, 0, 0.4435], ["Sn", "2b", 0.5, 0, 0.7808], ["Sn", "4d", 0, 0.2479, 0.7525], ["Sn", "4e", 0.5, 0.1872, 0.5731]], "relaxed_in": "r²SCAN", "starting_structure": "a calculated one from the Alexandria database"}, "ground_state": {"method": "r²SCAN", "program": "dft", "energy_above_hull_meV_per_atom": 118, "magnetic_order": "none"}, "notes_on_the_results": {"notes": ["By Löwdin's projections, In's p orbital along the axis of Vzz holds 0.61 electrons, and the two across it 0.57 each on average. These counts move charge from anions to cations, so they compare only between sites with like neighbours, and to about 0.03 electron. In our tests an imbalance of under 0.2 electron followed the gradient poorly.", "At Ba, Sn1, Sn2, Sn3 and Sn4, a coarser mesh of k-points may change the gradient by up to a quarter, or by 0.04 × 10²¹ V/m² where it is small.", "Where the asymmetry is near 1, Vzz's sign and axis say little."]}, "run_times": {"this_property": ["r²SCAN single point with electric field gradients, 2 runs (8 atoms): 19 s (792 k-points) and 37 s (1,792 k-points) on 16 vCPUs (AMD EPYC).", "r²SCAN single point (8 atoms, 336 k-points): 47 s on 4 vCPUs (AMD EPYC).", "Together these used 18 vCPU-minutes."]}}